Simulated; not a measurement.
{"formula": "Li3CuV4O12", "space_group": "C2", "property": "relaxed structure and formation energy", "method": {"name": "r²SCAN", "program": "dft", "known_error": "On oxides and halides in our tests, it missed measured formation enthalpies by 0.07 eV per atom and volumes by 1% on average. Its competing phases and elements may have used any of our builds. Put on one zero, their energies agreed within 0.13 meV per atom in nine of ten, but about one magnetic run in fifty ended in another state."}, "notes": ["DFT took every step of the relaxation. No distortion of lower symmetry was looked for, except any that an order of spins or orbitals brings, so the crystal may be unstable against one.", "The hull is built from a list of measured and predicted phases of these elements, in the same method. Most of those were relaxed by a learned potential and then loosely by DFT, which in a few left the potential's cell as it was.", "In our tests the cohesive energies of 22 transition metals missed by 0.4 eV per atom on average, and a compound carries its elements' errors in proportion.", "A label such as Li1 counts that element's sites, in the structure's order.", "The formation energy is relative to bcc Li, fcc Cu, bcc V and O₂ molecules.", "Our list of phases has no other structure of this formula, so none was compared.", "r²SCAN binds monovalent Cu in oxides too weakly against divalent Cu and the metal, by about 0.1 eV for each Cu atom in our test against measurement. So it makes Cu₂O unstable against CuO and Cu, though the real one is stable.", "r²SCAN puts Cu's and Ag's filled d levels too high, so such a compound's gap is typically 0.8 to 1.5 eV too narrow, and can close."], "caution": "Some of these results are doubtful; see the notes after them.", "structure": {"cell": {"a": 10.424, "b": 9.877, "c": 5.587, "beta": 116.1}, "sites": [["Li", "2a", 0, 0.0361, 0], ["Li", "2a", 0, 0.3885, 0], ["Li", "2b", 0, 1, 0.5], ["Cu", "2b", 0, 0.3393, 0.5], ["V", "4c", 0.1948, 0.7832, 0.9905], ["V", "4c", 0.1964, 0.6035, 0.491], ["O", "4c", 0.121, 0.4546, 0.3671], ["O", "4c", 0.1184, 0.9299, 0.8656], ["O", "4c", 0.1265, 0.2988, 0.8673], ["O", "4c", 0.1272, 0.0919, 0.3744], ["O", "4c", 0.1424, 0.7278, 0.2358], ["O", "4c", 0.1441, 0.6577, 0.7382]], "relaxed_in": "r²SCAN", "before_relaxation": {"source": "a calculated one from the Alexandria database", "space_group": "C2", "cell": {"a": 11.078, "b": 11.289, "c": 5.725, "beta": 119.6}, "sites": [["Li", "2a", 0, 0, 0], ["Li", "2a", 0, 0.4207, 0], ["Li", "2b", 0, 0.995, 0.5], ["Cu", "2b", 0, 0.4121, 0.5], ["V", "4c", 0.2164, 0.7974, 0.9902], ["V", "4c", 0.2167, 0.6187, 0.4897], ["O", "4c", 0.1091, 0.4995, 0.358], ["O", "4c", 0.1115, 0.9162, 0.8596], ["O", "4c", 0.1138, 0.3412, 0.8588], ["O", "4c", 0.1164, 0.0741, 0.3637], ["O", "4c", 0.1805, 0.7251, 0.2295], ["O", "4c", 0.1825, 0.6911, 0.7316]]}}, "values": {"formation_energy_eV_per_atom": -2.378, "energy_above_hull_meV_per_atom": 5, "cohesive_energy_eV_per_atom": 5.45, "band_gap_eV": 1.07, "gap_is_direct": false, "least_direct_gap_eV": 1.09, "density_g_per_cm3": 3.09, "volume_Å3_per_atom": 12.91, "magnetic_order": "none", "dimensions_of_bonding": 3, "is_polar": true, "nearest_neighbours_Å": {"V–O": 1.65, "Cu–O": 1.93, "Li–O": 1.97}, "neighbours": {"Li1, Li2 and Li3": "4 O at 1.97 to 2.00 Å [LiO₄, with angles of 89 to 148°]", "Cu": "4 O (2 at 1.93 and 2 at 2.06 Å) [CuO₄, with angles of 88, 105, 113 and 156°]", "V1 and V2": "4 O at 1.65 to 1.78 Å [VO₄ tetrahedron]", "O1 and O3": "1 V at 1.67 to 1.68 Å, 1 Li at 1.98 to 1.99 Å and 1 Cu at 1.93 to 2.06 Å", "O2 and O4": "1 V at 1.65 to 1.66 Å and 2 Li at 1.97 to 2.00 Å", "O5 and O6": "2 V at 1.77 to 1.78 Å (138° apart)"}, "shortest_distances_of_other_pairs_Å": {"Li–Li": 2.82, "Li–Cu": 2.84, "Li–V": 3.23, "Cu–V": 3.25, "V–V": 3.31}, "lowest_mixture_of_other_formulas": [{"formula": "LiV2O5", "space_group": "Pnma", "share_of_atoms": 0.4, "formation_energy_eV_per_atom": -2.594, "structure_is_from": "the Materials Project"}, {"formula": "Cu2V2O7", "space_group": "C2/c", "share_of_atoms": 0.275, "formation_energy_eV_per_atom": -1.888, "structure_is_from": "the Materials Project"}, {"formula": "Li3VO4", "space_group": "Pmn2_1", "share_of_atoms": 0.2, "formation_energy_eV_per_atom": -2.554, "structure_is_from": "the Materials Project"}, {"formula": "LiVO3", "space_group": "C2/c", "share_of_atoms": 0.125, "formation_energy_eV_per_atom": -2.531, "structure_is_from": "the Materials Project"}], "energy_above_that_mixture_meV_per_atom": 5}, "notes_on_the_results": {"notes": ["The crystal's relaxation moved far from the starting structure.", "Through their 4 O, Li1 and Li3 each share edges with 2 Li, and corners with 4 V. Through its 4 O, Li2 shares edges with 2 Cu, and corners with 4 V. Through its 4 O, Cu shares edges with 2 Li, and corners with 4 V. Through its 4 O, each V shares corners with 3 Li, 1 Cu and 2 V (V–O–V 138°).", "No lower state came from starting with parallel or opposed spins.", "The band gap is indirect, from the zone-boundary point k = (0, 1, 0) to a point near k = (0.77, 0, −0.21). The least direct gap lies at a point near k = (0.85, 0, −0.19). Here k is in the reciprocal axes of the conventional cell."]}, "run_times": {"relaxation_and_ground_state": ["The learned potential PET-OMat, first guess at the structure, which DFT may not use (20 atoms): 9 s on 4 vCPUs (AMD EPYC).", "r²SCAN single point, 6 runs (20 atoms): from 18 s (24 k-points, light settings) to 39 s (36 k-points, spin-polarised) on 4 vCPUs (Intel Xeon), summing to 2.9 min.", "r²SCAN single point, 2 runs (20 atoms, 168 k-points): 20 to 26 s each on 16 vCPUs (Intel Xeon).", "r²SCAN relaxation, 5 runs (20 atoms): from 7 s (36 k-points, 2 steps) to 44 s (75 k-points, 13 steps) on 16 vCPUs (Intel Xeon), summing to 1.7 min.", "r²SCAN single point with band energies (20 atoms, 36 k-points, bands at 107 k-points): 24 s on 16 vCPUs (Intel Xeon).", "r²SCAN single point with band energies, 2 runs (20 atoms, 36 k-points): 21 s (bands at 10 k-points) and 44 s (bands at 26 k-points) on 4 vCPUs (Intel Xeon).", "Together these used 63 vCPU-minutes."]}}